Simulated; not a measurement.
{"pair": "He–Ag", "atomic_numbers": [2, 47], "series": ["Short-range repulsion between He and another atom", "Short-range repulsion between Ag and another atom"], "about": "The energy of two neutral atoms as they're pushed together, over that of the separate atoms in the same method. It sets how an ion scatters and slows in plasma etching, sputtering and implantation. Each value is that of the lowest electronic state found with the nuclei at rest. A real collision can be too fast to stay in that state, and can eject electrons, and in a solid the neighbours change the last few eV.", "method": "All-electron calculations in PySCF, spin-unrestricted, with scalar relativity (spin-free X2C), Gaussian nuclei, density fitting and no spin–orbit coupling. The basis is Dyall's uncontracted all-electron triple-zeta one, to which we added even-tempered diffuse functions, and d and f functions in its gaps. It has no counterpoise correction. Of the functionals, r²SCAN is the main one, and only ωB97M-V has a term for dispersion.", "search": "At each distance r²SCAN searched the spins and the numbers of filled σ, π, δ and φ orbitals, in the like double-zeta basis, with real orbitals and the symmetry C2v. It moved one electron at a time, tried the neighbouring distances' configurations and orbitals, and tried opposite spins on the two atoms. The other methods ranked up to twelve of its configurations within 2 eV of its lowest, in that basis. Its own lowest few and each of theirs were then run in the triple-zeta basis, where each method gives its lowest. They all start from r²SCAN's orbitals, so they can miss a state that it puts higher or lacks, as where Hartree–Fock would part the two spins further, or slide into another of the same symmetry. No solution's stability was tested, so one may be a saddle point, and too high. For each free atom, up to eight within 2 eV were run in every method. A d-block atom was also run from every high-spin filling of its s and d orbitals, and of their hybrids. Under about 100 eV, Hartree–Fock then made a like search of its own for the pair, and gives the lower of its two results. MP2 and CCSD(T) weren't run on that search's states.", "correlated_methods": "CCSD(T) is unrestricted MP2 in the triple-zeta basis, plus the difference between CCSD(T) and MP2 in the double-zeta one, without its highest empty orbitals. For the pair it's the lowest over the configurations that are lowest in r²SCAN, ωB97M-V or MP2. A run with an amplitude over 0.6 has broken down, and isn't counted, for the pair or for an atom. CCSD(T) also needs the same Hartree–Fock determinant in both bases. So under 100 eV it isn't given where a jump in the difference between their MP2 correlation energies suggests otherwise, as at about 0.2% of points. MP2 and CCSD(T) correlate the outer 31 of the 49 electrons, and are given only at distances where a gap still lies between those and the rest. In MP2 tests of four heavy pairs that freeze shallow shells, that raised the repulsion by up to 4% at 20 to 110 eV, and by up to 16% at a few eV.", "formulas": "ZBL, Kr–C and Molière aren't calculations of this pair. They're the general screened Coulomb formulas that simulators of sputtering and implantation use, with the last two on Firsov's screening length, as in SDTrimSP's manual (Mutzke et al., report IPP 2019-02).", "numerical_checks": "A sample of 89 pairs was searched again, about twice as widely. Atoms with open d shells are the hardest to search, and there is one such atom in 39 of those pairs, and two in 14. Of the sample's 1845 distances, the second search was over 0.05 eV lower at 5 (at worst by 0.08 eV, for Mg–La at 2.2 Å, or 4% of its energy of 2.11 eV), and the first at 4 (at worst by 0.12 eV, for Br–Zr at 2 Å, or 7.1% of its energy of -1.67 eV). At 24 test geometries of 12 pairs, a much finer grid, exact integrals on the same density, and dropping fewer nearly dependent functions each moved r²SCAN's repulsion by at most 0.004 eV, and at most 0.7%.", "lab_check": "This sort of pair hasn't been checked against measurements, which we have only for pairs of noble gases. Pairs of noble gases missed our check against 26 curves of 14 pairs, which were fitted to the scattering of fast beams between 1954 and 1974, and mostly come from one review (Leonas, Sov. Phys. Usp. 15, 266 (1973)). At the middles of those curves, from 0.4 to 78 eV, r²SCAN's closest approach is off by a mean 5.4% (the mark was 5%, the signed mean is +3.7% and the worst 13%), CCSD(T)'s by 5.4% and the ZBL formula's by 9.7%. In its changes between pairs, of a mean 0.61 Å, r²SCAN is off by 21% (the mark was a third), with the right sign in 219 of the 222 over 0.1 Å.", "free_atoms_in_r²SCAN": {"He": {"spin": 0, "highest_filled_level_eV": -16.54}, "Ag": {"spin": 1, "highest_filled_level_eV": -4.94}}, "energies_eV": [{"distance_Å": 0.07, "r²SCAN": 10980.4, "LDA": 10979.1, "PBE0": 10979.7, "ωB97M-V": 10980.3, "Hartree–Fock": 10980.7, "MP2": 10980.4, "CCSD(T)": 10980.4, "ZBL": 11423.2, "Kr–C": 11332.2, "Molière": 10792.5}, {"distance_Å": 0.1, "r²SCAN": 6374.7, "LDA": 6373.1, "PBE0": 6374.0, "ωB97M-V": 6374.6, "Hartree–Fock": 6374.8, "MP2": 6374.4, "CCSD(T)": 6374.4, "ZBL": 6668.8, "Kr–C": 6557.0, "Molière": 6265.0}, {"distance_Å": 0.125, "r²SCAN": 4396.2, "LDA": 4395.0, "PBE0": 4395.6, "ωB97M-V": 4396.1, "Hartree–Fock": 4396.3, "MP2": 4395.7, "CCSD(T)": 4395.7, "ZBL": 4638.9, "Kr–C": 4535.6, "Molière": 4341.6}, {"distance_Å": 0.15, "r²SCAN": 3189.1, "LDA": 3188.1, "PBE0": 3188.7, "ωB97M-V": 3189.1, "Hartree–Fock": 3189.3, "MP2": 3188.6, "CCSD(T)": 3188.6, "ZBL": 3386.9, "Kr–C": 3300.3, "Molière": 3164.1}, {"distance_Å": 0.2, "r²SCAN": 1881.1, "LDA": 1879.6, "PBE0": 1880.7, "ωB97M-V": 1881.1, "Hartree–Fock": 1881.8, "MP2": 1880.6, "CCSD(T)": 1880.7, "ZBL": 1982.4, "Kr–C": 1930.2, "Molière": 1861.2}, {"distance_Å": 0.25, "r²SCAN": 1222.9, "LDA": 1220.9, "PBE0": 1222.6, "ωB97M-V": 1223.0, "Hartree–Fock": 1224.2, "MP2": 1222.6, "CCSD(T)": 1222.7, "ZBL": 1258.2, "Kr–C": 1230.5, "Molière": 1201.8}, {"distance_Å": 0.3, "r²SCAN": 829.3, "LDA": 827.5, "PBE0": 829.1, "ωB97M-V": 829.4, "Hartree–Fock": 830.6, "MP2": 829.1, "CCSD(T)": 829.2, "ZBL": 842.8, "Kr–C": 829.4, "Molière": 827.0}, {"distance_Å": 0.35, "r²SCAN": 573.1, "LDA": 571.6, "PBE0": 572.9, "ωB97M-V": 573.1, "Hartree–Fock": 574.0, "MP2": 572.8, "CCSD(T)": 572.8, "ZBL": 587.3, "Kr–C": 581.4, "Molière": 595.7}, {"distance_Å": 0.4, "r²SCAN": 402.7, "LDA": 401.5, "PBE0": 402.5, "ωB97M-V": 402.7, "Hartree–Fock": 403.2, "MP2": 402.3, "CCSD(T)": 402.3, "ZBL": 422.0, "Kr–C": 419.7, "Molière": 443.7}, {"distance_Å": 0.45, "r²SCAN": 288.3, "LDA": 287.2, "PBE0": 288.1, "ωB97M-V": 288.2, "Hartree–Fock": 288.6, "MP2": 287.9, "CCSD(T)": 287.9, "ZBL": 310.9, "Kr–C": 310.1, "Molière": 338.9}, {"distance_Å": 0.5, "r²SCAN": 210.4, "LDA": 209.4, "PBE0": 210.3, "ωB97M-V": 210.4, "Hartree–Fock": 210.7, "MP2": 210.1, "CCSD(T)": 210.0, "ZBL": 233.8, "Kr–C": 233.5, "Molière": 263.7}, {"distance_Å": 0.6, "r²SCAN": 118.5, "LDA": 117.4, "PBE0": 118.4, "ωB97M-V": 118.6, "Hartree–Fock": 119.0, "MP2": 118.2, "CCSD(T)": 118.2, "ZBL": 138.9, "Kr–C": 138.5, "Molière": 166.4}, {"distance_Å": 0.7, "r²SCAN": 70.84, "LDA": 69.73, "PBE0": 70.87, "ωB97M-V": 71.11, "Hartree–Fock": 71.71, "MP2": 70.69, "CCSD(T)": 70.77, "ZBL": 86.81, "Kr–C": 86.27, "Molière": 108.9}, {"distance_Å": 0.8, "r²SCAN": 43.95, "LDA": 42.8, "PBE0": 44.02, "ωB97M-V": 44.26, "Hartree–Fock": 45.08, "MP2": 43.81, "CCSD(T)": 43.98, "ZBL": 56.37, "Kr–C": 55.76, "Molière": 73.1}, {"distance_Å": 0.9, "r²SCAN": 27.7, "LDA": 26.59, "PBE0": 27.8, "ωB97M-V": 28.0, "Hartree–Fock": 28.91, "MP2": 27.54, "CCSD(T)": 27.77, "ZBL": 37.7, "Kr–C": 37.13, "Molière": 49.93}, {"distance_Å": 1.0, "r²SCAN": 17.55, "LDA": 16.55, "PBE0": 17.67, "ωB97M-V": 17.82, "Hartree–Fock": 18.69, "MP2": 17.39, "CCSD(T)": 17.62, "ZBL": 25.81, "Kr–C": 25.31, "Molière": 34.56}, {"distance_Å": 1.1, "r²SCAN": 11.17, "LDA": 10.3, "PBE0": 11.29, "ωB97M-V": 11.4, "Hartree–Fock": 12.17, "MP2": 11.04, "CCSD(T)": 11.24, "ZBL": 18.01, "Kr–C": 17.58, "Molière": 24.17}, {"distance_Å": 1.2, "r²SCAN": 7.172, "LDA": 6.429, "PBE0": 7.293, "ωB97M-V": 7.356, "Hartree–Fock": 8.007, "MP2": 7.105, "CCSD(T)": 7.251, "ZBL": 12.78, "Kr–C": 12.39, "Molière": 17.05}, {"distance_Å": 1.3, "r²SCAN": 4.671, "LDA": 4.042, "PBE0": 4.786, "ωB97M-V": 4.819, "Hartree–Fock": 5.353, "MP2": 4.666, "CCSD(T)": 4.758, "ZBL": 9.195, "Kr–C": 8.841, "Molière": 12.11}, {"distance_Å": 1.4, "r²SCAN": 3.102, "LDA": 2.575, "PBE0": 3.211, "ωB97M-V": 3.221, "Hartree–Fock": 3.655, "MP2": 3.147, "CCSD(T)": 3.197, "ZBL": 6.703, "Kr–C": 6.371, "Molière": 8.655}, {"distance_Å": 1.5, "r²SCAN": 2.11, "LDA": 1.669, "PBE0": 2.209, "ωB97M-V": 2.205, "Hartree–Fock": 2.557, "MP2": 2.189, "CCSD(T)": 2.208, "ZBL": 4.944, "Kr–C": 4.627, "Molière": 6.217}, {"distance_Å": 1.6, "r²SCAN": 1.471, "LDA": 1.103, "PBE0": 1.562, "ωB97M-V": 1.548, "Hartree–Fock": 1.836, "MP2": 1.57, "CCSD(T)": 1.57, "ZBL": 3.686, "Kr–C": 3.383, "Molière": 4.486}, {"distance_Å": 1.8, "r²SCAN": 0.766, "LDA": 0.51, "PBE0": 0.838, "ωB97M-V": 0.817, "Hartree–Fock": 1.019, "MP2": 0.874, "CCSD(T)": 0.857, "ZBL": 2.111, "Kr–C": 1.837, "Molière": 2.362}, {"distance_Å": 2.0, "r²SCAN": 0.43, "LDA": 0.247, "PBE0": 0.482, "ωB97M-V": 0.462, "Hartree–Fock": 0.611, "MP2": 0.52, "CCSD(T)": 0.501, "ZBL": 1.252, "Kr–C": 1.013, "Molière": 1.259}, {"distance_Å": 2.2, "r²SCAN": 0.252, "LDA": 0.119, "PBE0": 0.286, "ωB97M-V": 0.27, "Hartree–Fock": 0.385, "MP2": 0.315, "CCSD(T)": 0.302, "ZBL": 0.766, "Kr–C": 0.566, "Molière": 0.678}, {"distance_Å": 2.4, "r²SCAN": 0.151, "LDA": 0.052, "PBE0": 0.172, "ωB97M-V": 0.16, "Hartree–Fock": 0.249, "MP2": 0.19, "CCSD(T)": 0.182, "ZBL": 0.481, "Kr–C": 0.319, "Molière": 0.368}, {"distance_Å": 2.6, "r²SCAN": 0.092, "LDA": 0.017, "PBE0": 0.102, "ωB97M-V": 0.095, "Hartree–Fock": 0.163, "MP2": 0.111, "CCSD(T)": 0.109, "ZBL": 0.309, "Kr–C": 0.181, "Molière": 0.201}, {"distance_Å": 2.8, "r²SCAN": 0.056, "LDA": -0.001, "PBE0": 0.059, "ωB97M-V": 0.056, "Hartree–Fock": 0.107, "MP2": 0.063, "CCSD(T)": 0.063, "ZBL": 0.202, "Kr–C": 0.103, "Molière": 0.111}], "closest_approach": {"about": "The turning point of a head-on collision with that energy in the centre-of-mass frame, by interpolating each method's energies.", "values": [{"energy_eV": 1, "distance_Å": {"r²SCAN": 1.715, "LDA": 1.625, "PBE0": 1.741, "ωB97M-V": 1.734, "Hartree–Fock": 1.807, "MP2": 1.752, "CCSD(T)": 1.746, "ZBL": 2.09, "Kr–C": 2.005, "Molière": 2.074}, "formulas'_errors_in_%_of_r²SCAN's_distance": {"ZBL": 21.9, "Kr–C": 16.9, "Molière": 20.9}, "of_the_methods_but_Hartree–Fock": {"spread_in_%_of_r²SCAN's_distance": 7.4, "against_ZBL": "all stop the atoms closer together"}}, {"energy_eV": 3, "distance_Å": {"r²SCAN": 1.408, "LDA": 1.366, "PBE0": 1.418, "ωB97M-V": 1.418, "Hartree–Fock": 1.454, "MP2": 1.413, "CCSD(T)": 1.417, "ZBL": 1.672, "Kr–C": 1.639, "Molière": 1.725}, "formulas'_errors_in_%_of_r²SCAN's_distance": {"ZBL": 18.7, "Kr–C": 16.4, "Molière": 22.5}, "of_the_methods_but_Hartree–Fock": {"spread_in_%_of_r²SCAN's_distance": 3.7, "against_ZBL": "all stop the atoms closer together"}}, {"energy_eV": 10, "distance_Å": {"r²SCAN": 1.125, "LDA": 1.106, "PBE0": 1.128, "ωB97M-V": 1.13, "Hartree–Fock": 1.147, "MP2": 1.122, "CCSD(T)": 1.126, "ZBL": 1.274, "Kr–C": 1.263, "Molière": 1.357}, "formulas'_errors_in_%_of_r²SCAN's_distance": {"ZBL": 13.3, "Kr–C": 12.3, "Molière": 20.6}, "of_the_methods_but_Hartree–Fock": {"spread_in_%_of_r²SCAN's_distance": 2.1, "against_ZBL": "all stop the atoms closer together"}}, {"energy_eV": 30, "distance_Å": {"r²SCAN": 0.883, "LDA": 0.875, "PBE0": 0.883, "ωB97M-V": 0.885, "Hartree–Fock": 0.892, "MP2": 0.881, "CCSD(T)": 0.883, "ZBL": 0.96, "Kr–C": 0.955, "Molière": 1.039}, "formulas'_errors_in_%_of_r²SCAN's_distance": {"ZBL": 8.7, "Kr–C": 8.2, "Molière": 17.8}, "of_the_methods_but_Hartree–Fock": {"spread_in_%_of_r²SCAN's_distance": 1.2, "against_ZBL": "all stop the atoms closer together"}}, {"energy_eV": 100, "distance_Å": {"r²SCAN": 0.632, "LDA": 0.63, "PBE0": 0.632, "ωB97M-V": 0.632, "Hartree–Fock": 0.633, "MP2": 0.632, "CCSD(T)": 0.632, "ZBL": 0.669, "Kr–C": 0.668, "Molière": 0.721}, "formulas'_errors_in_%_of_r²SCAN's_distance": {"ZBL": 5.9, "Kr–C": 5.7, "Molière": 14.1}, "of_the_methods_but_Hartree–Fock": {"spread_in_%_of_r²SCAN's_distance": 0.4, "against_ZBL": "all stop the atoms closer together"}}, {"energy_eV": 300, "distance_Å": {"r²SCAN": 0.4439, "LDA": 0.4433, "PBE0": 0.4438, "ωB97M-V": 0.4439, "Hartree–Fock": 0.4441, "MP2": 0.4437, "CCSD(T)": 0.4437, "ZBL": 0.4561, "Kr–C": 0.4557, "Molière": 0.4739}, "formulas'_errors_in_%_of_r²SCAN's_distance": {"ZBL": 2.7, "Kr–C": 2.7, "Molière": 6.8}, "of_the_methods_but_Hartree–Fock": {"spread_in_%_of_r²SCAN's_distance": 0.1, "against_ZBL": "all stop the atoms closer together"}}, {"energy_eV": 1000, "distance_Å": {"r²SCAN": 0.2755, "LDA": 0.2752, "PBE0": 0.2754, "ωB97M-V": 0.2755, "Hartree–Fock": 0.2756, "MP2": 0.2754, "CCSD(T)": 0.2754, "ZBL": 0.278, "Kr–C": 0.2756, "Molière": 0.2737}, "formulas'_errors_in_%_of_r²SCAN's_distance": {"ZBL": 0.9, "Kr–C": 0.0, "Molière": -0.6}, "of_the_methods_but_Hartree–Fock": {"spread_in_%_of_r²SCAN's_distance": 0.1, "against_ZBL": "all stop the atoms closer together"}}, {"energy_eV": 3000, "distance_Å": {"r²SCAN": 0.1552, "LDA": 0.1552, "PBE0": 0.1552, "ωB97M-V": 0.1552, "Hartree–Fock": 0.1552, "MP2": 0.1552, "CCSD(T)": 0.1552, "ZBL": 0.1605, "Kr–C": 0.1582, "Molière": 0.1545}, "formulas'_errors_in_%_of_r²SCAN's_distance": {"ZBL": 3.4, "Kr–C": 1.9, "Molière": -0.4}, "of_the_methods_but_Hartree–Fock": {"spread_in_%_of_r²SCAN's_distance": 0.0, "against_ZBL": "all stop the atoms closer together"}}]}, "momentum_transfer_cross_section": {"about": "The classical scattering integral of 1 − cos θ over the impact area, at that energy in the centre-of-mass frame, by our own quadrature. A calculated curve counts only where it's positive, so the pair's attraction is left out. The nuclear stopping is the energy that the moving atom loses to one at rest, integrated over the impact area, and so is that area times half its loss in a head-on collision. It's for the elements' mean masses, and leaves out electronic stopping.", "values": [{"energy_eV": 100, "area_Å²": {"r²SCAN": 1.57, "LDA": 1.56, "PBE0": 1.57, "ωB97M-V": 1.57, "Hartree–Fock": 1.58, "MP2": 1.57, "CCSD(T)": 1.57, "ZBL": 1.79, "Kr–C": 1.78, "Molière": 2.11}, "formulas'_errors_in_%_of_r²SCAN's_area": {"ZBL": 13.9, "Kr–C": 13.4, "Molière": 34.1}, "nuclear_stopping": {"He on Ag": {"energy_in_the_laboratory_eV": 104, "eV_Å²": {"r²SCAN": 11.2, "ZBL": 12.8}}, "Ag on He": {"energy_in_the_laboratory_eV": 2795, "eV_Å²": {"r²SCAN": 303.0, "ZBL": 345.0}}}}, {"energy_eV": 300, "area_Å²": {"r²SCAN": 0.804, "LDA": 0.802, "PBE0": 0.804, "ωB97M-V": 0.804, "Hartree–Fock": 0.805, "MP2": 0.803, "CCSD(T)": 0.803, "ZBL": 0.873, "Kr–C": 0.872, "Molière": 0.984}, "formulas'_errors_in_%_of_r²SCAN's_area": {"ZBL": 8.5, "Kr–C": 8.4, "Molière": 22.3}, "nuclear_stopping": {"He on Ag": {"energy_in_the_laboratory_eV": 311, "eV_Å²": {"r²SCAN": 17.3, "ZBL": 18.7}}, "Ag on He": {"energy_in_the_laboratory_eV": 8385, "eV_Å²": {"r²SCAN": 465.0, "ZBL": 505.0}}}}, {"energy_eV": 1000, "area_Å²": {"r²SCAN": 0.341, "LDA": 0.34, "PBE0": 0.341, "ωB97M-V": 0.341, "Hartree–Fock": 0.341, "MP2": 0.341, "CCSD(T)": 0.341, "ZBL": 0.349, "Kr–C": 0.346, "Molière": 0.357}, "formulas'_errors_in_%_of_r²SCAN's_area": {"ZBL": 2.5, "Kr–C": 1.6, "Molière": 4.7}, "nuclear_stopping": {"He on Ag": {"energy_in_the_laboratory_eV": 1037, "eV_Å²": {"r²SCAN": 24.4, "ZBL": 25.0}}, "Ag on He": {"energy_in_the_laboratory_eV": 27950, "eV_Å²": {"r²SCAN": 657.0, "ZBL": 673.0}}}}, {"energy_eV": 3000, "area_Å²": {"r²SCAN": 0.124, "LDA": 0.124, "PBE0": 0.124, "ωB97M-V": 0.124, "Hartree–Fock": 0.124, "MP2": 0.124, "CCSD(T)": 0.124, "ZBL": 0.129, "Kr–C": 0.126, "Molière": 0.123}, "formulas'_errors_in_%_of_r²SCAN's_area": {"ZBL": 4.4, "Kr–C": 2.0, "Molière": -0.7}, "nuclear_stopping": {"He on Ag": {"energy_in_the_laboratory_eV": 3111, "eV_Å²": {"r²SCAN": 26.6, "ZBL": 27.8}}, "Ag on He": {"energy_in_the_laboratory_eV": 83849, "eV_Å²": {"r²SCAN": 717.0, "ZBL": 749.0}}}}]}, "electronic_states": {"about": "In r²SCAN. The screening is the energy as a share of the bare nuclei's repulsion. The spin is the excess of electrons with one spin over those with the other, or 2S. Where S² is well over S(S + 1), the determinant mixes several spin states, and its spin needn't be the true ground state's. Other methods' spins are given where their lowest configuration's differs. A dipole is positive if the second atom's end is. The next configuration's energy is over the lowest's, and is given only where one that was run lies within 1 eV. It has to differ in its numbers of σ, π, δ or φ electrons, or of doubly filled orbitals.", "values": [{"distance_Å": 0.07, "screening": 0.568, "electrons": "21 σ, 20 π, 8 δ", "spin": 1, "S²": 0.76, "highest_filled_level_eV": -3.14, "dipole_D": -0.33, "next_configuration_eV": 0.2, "starts_tried": 5}, {"distance_Å": 0.1, "screening": 0.471, "electrons": "21 σ, 20 π, 8 δ", "spin": 1, "S²": 0.76, "highest_filled_level_eV": -3.15, "dipole_D": -0.35, "next_configuration_eV": 0.27, "starts_tried": 6}, {"distance_Å": 0.125, "screening": 0.406, "electrons": "21 σ, 20 π, 8 δ", "spin": 1, "S²": 0.76, "highest_filled_level_eV": -3.17, "dipole_D": -0.39, "next_configuration_eV": 0.32, "starts_tried": 6}, {"distance_Å": 0.15, "screening": 0.353, "electrons": "21 σ, 20 π, 8 δ", "spin": 1, "S²": 0.76, "highest_filled_level_eV": -3.17, "dipole_D": -0.41, "next_configuration_eV": 0.34, "starts_tried": 6}, {"distance_Å": 0.2, "screening": 0.278, "electrons": "21 σ, 20 π, 8 δ", "spin": 1, "S²": 0.76, "highest_filled_level_eV": -3.18, "dipole_D": -0.4, "next_configuration_eV": 0.38, "starts_tried": 6}, {"distance_Å": 0.25, "screening": 0.226, "electrons": "21 σ, 20 π, 8 δ", "spin": 1, "S²": 0.76, "highest_filled_level_eV": -3.24, "dipole_D": -0.37, "next_configuration_eV": 0.52, "starts_tried": 6}, {"distance_Å": 0.3, "screening": 0.184, "electrons": "21 σ, 20 π, 8 δ", "spin": 1, "S²": 0.76, "highest_filled_level_eV": -3.32, "dipole_D": -0.34, "next_configuration_eV": 0.73, "starts_tried": 6}, {"distance_Å": 0.35, "screening": 0.148, "electrons": "21 σ, 20 π, 8 δ", "spin": 1, "S²": 0.76, "highest_filled_level_eV": -3.37, "dipole_D": -0.31, "next_configuration_eV": 0.86, "starts_tried": 6}, {"distance_Å": 0.4, "screening": 0.119, "electrons": "21 σ, 20 π, 8 δ", "spin": 1, "S²": 0.76, "highest_filled_level_eV": -3.41, "dipole_D": -0.3, "next_configuration_eV": 0.93, "starts_tried": 6}, {"distance_Å": 0.45, "screening": 0.0958, "electrons": "21 σ, 20 π, 8 δ", "spin": 1, "S²": 0.76, "highest_filled_level_eV": -3.44, "dipole_D": -0.31, "next_configuration_eV": 0.97, "starts_tried": 6}, {"distance_Å": 0.5, "screening": 0.0777, "electrons": "21 σ, 20 π, 8 δ", "spin": 1, "S²": 0.76, "highest_filled_level_eV": -3.46, "dipole_D": -0.34, "starts_tried": 6}, {"distance_Å": 0.6, "screening": 0.0525, "electrons": "21 σ, 20 π, 8 δ", "spin": 1, "S²": 0.75, "highest_filled_level_eV": -3.52, "dipole_D": -0.52, "starts_tried": 6}, {"distance_Å": 0.7, "screening": 0.0366, "electrons": "21 σ, 20 π, 8 δ", "spin": 1, "S²": 0.75, "highest_filled_level_eV": -3.6, "dipole_D": -0.87, "starts_tried": 6}, {"distance_Å": 0.8, "screening": 0.026, "electrons": "21 σ, 20 π, 8 δ", "spin": 1, "S²": 0.75, "highest_filled_level_eV": -3.68, "dipole_D": -1.36, "starts_tried": 6}, {"distance_Å": 0.9, "screening": 0.0184, "electrons": "21 σ, 20 π, 8 δ", "spin": 1, "S²": 0.75, "highest_filled_level_eV": -3.75, "dipole_D": -1.83, "starts_tried": 6}, {"distance_Å": 1.0, "screening": 0.013, "electrons": "21 σ, 20 π, 8 δ", "spin": 1, "S²": 0.75, "highest_filled_level_eV": -3.82, "dipole_D": -2.18, "starts_tried": 6}, {"distance_Å": 1.1, "screening": 0.00908, "electrons": "21 σ, 20 π, 8 δ", "spin": 1, "S²": 0.75, "highest_filled_level_eV": -3.88, "dipole_D": -2.39, "starts_tried": 6}, {"distance_Å": 1.2, "screening": 0.00636, "electrons": "21 σ, 20 π, 8 δ", "spin": 1, "S²": 0.75, "highest_filled_level_eV": -3.93, "dipole_D": -2.49, "starts_tried": 6}, {"distance_Å": 1.3, "screening": 0.00449, "electrons": "21 σ, 20 π, 8 δ", "spin": 1, "S²": 0.75, "highest_filled_level_eV": -3.99, "dipole_D": -2.5, "starts_tried": 6}, {"distance_Å": 1.4, "screening": 0.00321, "electrons": "21 σ, 20 π, 8 δ", "spin": 1, "S²": 0.75, "highest_filled_level_eV": -4.05, "dipole_D": -2.46, "starts_tried": 6}, {"distance_Å": 1.5, "screening": 0.00234, "electrons": "21 σ, 20 π, 8 δ", "spin": 1, "S²": 0.75, "highest_filled_level_eV": -4.12, "dipole_D": -2.36, "starts_tried": 6}, {"distance_Å": 1.6, "screening": 0.00174, "electrons": "21 σ, 20 π, 8 δ", "spin": 1, "S²": 0.75, "highest_filled_level_eV": -4.19, "dipole_D": -2.22, "starts_tried": 6}, {"distance_Å": 1.8, "screening": 0.00102, "electrons": "21 σ, 20 π, 8 δ", "spin": 1, "S²": 0.75, "highest_filled_level_eV": -4.35, "dipole_D": -1.87, "starts_tried": 6}, {"distance_Å": 2.0, "screening": 0.000635, "electrons": "21 σ, 20 π, 8 δ", "spin": 1, "S²": 0.75, "highest_filled_level_eV": -4.5, "dipole_D": -1.5, "starts_tried": 6}, {"distance_Å": 2.2, "screening": 0.000409, "electrons": "21 σ, 20 π, 8 δ", "spin": 1, "S²": 0.75, "highest_filled_level_eV": -4.62, "dipole_D": -1.16, "starts_tried": 6}, {"distance_Å": 2.4, "screening": 0.000268, "electrons": "21 σ, 20 π, 8 δ", "spin": 1, "S²": 0.75, "highest_filled_level_eV": -4.72, "dipole_D": -0.87, "starts_tried": 5}, {"distance_Å": 2.6, "screening": 0.000176, "electrons": "21 σ, 20 π, 8 δ", "spin": 1, "S²": 0.75, "highest_filled_level_eV": -4.79, "dipole_D": -0.64, "starts_tried": 5}, {"distance_Å": 2.8, "screening": 0.000116, "electrons": "21 σ, 20 π, 8 δ", "spin": 1, "S²": 0.75, "highest_filled_level_eV": -4.83, "dipole_D": -0.46, "starts_tried": 5}]}, "convergence_with_the_basis": [{"distance_Å": 0.15, "r²SCAN_eV": {"double_zeta": 3193.2, "triple_zeta": 3189.1, "quadruple_zeta": 3188.2}, "triple_over_quadruple_in_%": 0.0}, {"distance_Å": 0.45, "r²SCAN_eV": {"double_zeta": 290.1, "triple_zeta": 288.3, "quadruple_zeta": 287.5}, "triple_over_quadruple_in_%": 0.3}, {"distance_Å": 0.9, "r²SCAN_eV": {"double_zeta": 28.13, "triple_zeta": 27.7, "quadruple_zeta": 27.65}, "triple_over_quadruple_in_%": 0.2}, {"distance_Å": 1.4, "r²SCAN_eV": {"double_zeta": 3.113, "triple_zeta": 3.102, "quadruple_zeta": 3.1}, "triple_over_quadruple_in_%": 0.1}], "against_VASP": {"about": "How close VASP's PAW files can come. These are other runs than those above: r²SCAN without spin and with Fermi smearing of 0.3 eV, for the pair and its atoms, so that both codes treat spin and occupations alike. The values are free energies. VASP had its PBE-made files, a cubic box of 11 Å and the stated cutoff. Its error is against PySCF with all electrons, and includes those of its frozen cores, its overlapping spheres, its cutoff and its box, and that of PySCF's basis. The box's reached 3.5% in tests with Cs, at 3 eV. VASP's error is given as a percentage only where the all-electron repulsion is over 3 eV. A null is a run that didn't converge or finish, as VASP's may not where its spheres overlap far.", "values": [{"distance_Å": 0.5, "all_electrons_eV": 210.4, "VASP_eV": {"He and Ag at 400 eV": 180.7, "He and Ag_pv at 400 eV": 258.9, "He_GW and Ag_sv_GW at 900 eV": 259.6}, "error_in_%": {"He and Ag at 400 eV": -14.1, "He and Ag_pv at 400 eV": 23.0, "He_GW and Ag_sv_GW at 900 eV": 23.4}}, {"distance_Å": 0.6, "all_electrons_eV": 118.5, "VASP_eV": {"He and Ag at 400 eV": 112.4, "He and Ag_pv at 400 eV": 148.7, "He_GW and Ag_sv_GW at 900 eV": 143.8}, "error_in_%": {"He and Ag at 400 eV": -5.1, "He and Ag_pv at 400 eV": 25.5, "He_GW and Ag_sv_GW at 900 eV": 21.3}}, {"distance_Å": 0.7, "all_electrons_eV": 70.95, "VASP_eV": {"He and Ag at 400 eV": 69.62, "He and Ag_pv at 400 eV": 84.86, "He_GW and Ag_sv_GW at 900 eV": 82.86}, "error_in_%": {"He and Ag at 400 eV": -1.9, "He and Ag_pv at 400 eV": 19.6, "He_GW and Ag_sv_GW at 900 eV": 16.8}}, {"distance_Å": 0.8, "all_electrons_eV": 44.11, "VASP_eV": {"He and Ag at 400 eV": 42.51, "He and Ag_pv at 400 eV": 48.53, "He_GW and Ag_sv_GW at 900 eV": 48.92}, "error_in_%": {"He and Ag at 400 eV": -3.6, "He and Ag_pv at 400 eV": 10.0, "He_GW and Ag_sv_GW at 900 eV": 10.9}}, {"distance_Å": 0.9, "all_electrons_eV": 27.88, "VASP_eV": {"He and Ag at 400 eV": 25.85, "He and Ag_pv at 400 eV": 28.49, "He_GW and Ag_sv_GW at 900 eV": 29.47}, "error_in_%": {"He and Ag at 400 eV": -7.3, "He and Ag_pv at 400 eV": 2.2, "He_GW and Ag_sv_GW at 900 eV": 5.7}}, {"distance_Å": 1.0, "all_electrons_eV": 17.74, "VASP_eV": {"He and Ag at 400 eV": 16.02, "He and Ag_pv at 400 eV": 17.51, "He_GW and Ag_sv_GW at 900 eV": 18.18}, "error_in_%": {"He and Ag at 400 eV": -9.7, "He and Ag_pv at 400 eV": -1.3, "He_GW and Ag_sv_GW at 900 eV": 2.5}}, {"distance_Å": 1.1, "all_electrons_eV": 11.35, "VASP_eV": {"He and Ag at 400 eV": 10.32, "He and Ag_pv at 400 eV": 11.21, "He_GW and Ag_sv_GW at 900 eV": 11.47}, "error_in_%": {"He and Ag at 400 eV": -9.1, "He and Ag_pv at 400 eV": -1.2, "He_GW and Ag_sv_GW at 900 eV": 1.1}}, {"distance_Å": 1.2, "all_electrons_eV": 7.32, "VASP_eV": {"He and Ag at 400 eV": 6.885, "He and Ag_pv at 400 eV": 7.341, "He_GW and Ag_sv_GW at 900 eV": 7.371}, "error_in_%": {"He and Ag at 400 eV": -5.9, "He and Ag_pv at 400 eV": 0.3, "He_GW and Ag_sv_GW at 900 eV": 0.7}}, {"distance_Å": 1.3, "all_electrons_eV": 4.791, "VASP_eV": {"He and Ag at 400 eV": 4.672, "He and Ag_pv at 400 eV": 4.853, "He_GW and Ag_sv_GW at 900 eV": 4.821}, "error_in_%": {"He and Ag at 400 eV": -2.5, "He and Ag_pv at 400 eV": 1.3, "He_GW and Ag_sv_GW at 900 eV": 0.6}}, {"distance_Å": 1.4, "all_electrons_eV": 3.197, "VASP_eV": {"He and Ag at 400 eV": 3.182, "He and Ag_pv at 400 eV": 3.243, "He_GW and Ag_sv_GW at 900 eV": 3.215}, "error_in_%": {"He and Ag at 400 eV": -0.5, "He and Ag_pv at 400 eV": 1.5, "He_GW and Ag_sv_GW at 900 eV": 0.6}}, {"distance_Å": 1.5, "all_electrons_eV": 2.182, "VASP_eV": {"He and Ag at 400 eV": 2.184, "He and Ag_pv at 400 eV": 2.207, "He_GW and Ag_sv_GW at 900 eV": 2.191}}, {"distance_Å": 1.6, "all_electrons_eV": 1.526, "VASP_eV": {"He and Ag at 400 eV": 1.526, "He and Ag_pv at 400 eV": 1.538, "He_GW and Ag_sv_GW at 900 eV": 1.529}}]}, "run_times": ["a free atom's levels in PySCF, in r²SCAN and then Hartree–Fock, to choose its frozen core, 2 runs (1 atoms): 2 to 4 s each on 16 vCPUs (AMD EPYC).", "all-electron runs of a free atom in PySCF: a search of its configurations in r²SCAN, and then LDA, PBE0, ωB97M-V, Hartree–Fock, MP2 and CCSD(T), 2 runs (1 atoms): 6 to 162 s each on 16 vCPUs (AMD EPYC).", "all-electron runs of the pair at each distance in PySCF: a search of its configurations in r²SCAN, and then LDA, PBE0, ωB97M-V, Hartree–Fock, MP2 and CCSD(T) (2 atoms): 836 s on 32 vCPUs (AMD EPYC).", "a search of the pair's configurations, in all-electron Hartree–Fock in PySCF (2 atoms): 103 s on 16 vCPUs (Intel Xeon).", "all-electron runs of a free atom in PySCF, from each high-spin filling of its s and d orbitals: r²SCAN, LDA, PBE0, ωB97M-V, Hartree–Fock, MP2 and CCSD(T) (1 atoms): 77 s on 16 vCPUs (AMD EPYC).", "a wider search of the pair's configurations, in all-electron r²SCAN in PySCF (2 atoms): 73 s on 32 vCPUs (AMD EPYC).", "all-electron r²SCAN single points without spin in PySCF, of the pair and its atoms (2 atoms): 38 s on 16 vCPUs (Intel Xeon)."]}